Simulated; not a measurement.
{"formula": "CsCo2PdCl8", "space_group": "R-3", "property": "refractive index and optical absorption", "method": {"name": "r²SCAN+U+rVV10 by independent particles, moved to HSE06's gap, without excitons, local fields, phonons or spin–orbit coupling", "program": "dft", "known_error": "We have no test on magnets, and in our tests on 54 other crystals with direct gaps over 1.2 eV, it missed the refractive index measured below the gap by 3% on average."}, "notes": ["HSE06 can hold up moments and open a false gap in a compound that is really a metal, as many with one d electron or a mixed valence are.", "The onsets share the error of HSE06's gap. In our tests on 44 magnetic insulators of 3d metals, HSE06 missed the measured gap, mostly an edge of absorption, by 0.7 eV on average, and was usually too wide.", "Coordinates of k are in the reciprocal axes of the conventional cell.", "The remaining notes are on the crystal's structure and ground state.", "r²SCAN+U+rVV10 can choose the wrong magnetic order, or give one to a crystal that really has none."], "caution": "Some of these results are doubtful; see the notes after them.", "structure": {"cell": {"a": 6.195, "c": 27.202}, "sites": [["Cs", "3a", 0, 0, 0], ["Co", "6c", 0, 0, 0.2409], ["Pd", "3b", 0, 0, 0.5], ["Cl", "6c", 0, 0, 0.322], ["Cl", "18f", -0.0202, 0.3078, 0.4484]], "relaxed_in": "r²SCAN+U+rVV10 (U = 2.3 eV on Co)", "starting_structure": "a calculated one from the Alexandria database"}, "values": {"refractive_index_at_long_wavelengths": 2.12, "electronic_permittivity": 4.48, "refractive_index_at_589_nm": 2.19, "refractive_index_at_589_nm_by_polarisation": {"across c": 2.22, "along c": 2.14}, "birefringence_at_long_wavelengths": 0.122, "birefringence_at_589_nm": 0.379, "abbe_number": null, "onset_of_direct_absorption_at_1_per_μm_eV": 1.48, "onset_above_band_gap_eV": 0.19, "onset_of_direct_absorption_at_10_per_μm_eV": 1.96, "direct_absorption_at_589_nm_per_μm": 9.4, "efficiency_of_an_ideal_solar_cell_0.5_μm_thick_by_direct_absorption_percent": 22.0}, "ground_state": {"method": "r²SCAN+U+rVV10", "program": "dft", "energy_above_hull_meV_per_atom": 88, "magnetic_order": "ferrimagnetic", "kind_of_order_is_decided_in_this_method": false}, "notes_on_the_results": {"notes": ["Every transition is moved up by 0.90 eV, which makes the least direct gap 1.47 eV, as in HSE06. The band gap in HSE06 is 1.29 eV, and without phonons nothing is absorbed between the two.", "The transition across r²SCAN+U+rVV10's least direct gap, at a point near k = (0.31, −0.28, 1.4), is weak: its Kane energy 2|p|²/m is 0.01 eV, as a mean over polarisations (0.01 across c and 0.02 along c). No transition at that point up to 3.0 eV higher has a mean Kane energy of 1 eV.", "Some polarisation reaches 1 per μm at 1.47 eV, and at 2.27 eV all of them do, a spread of 0.80 eV. In between, the strongest absorption falls back to 0.00 per μm, at 1.78 eV.", "Up to 8 eV, the mean ε₂, smoothed by 0.1 eV, has 9 peaks, of which the lowest in energy and the most prominent are 0.43 at 1.6 eV, 1.9 at 2.0 eV, 3.0 at 3.5 eV and 1.8 at 5.4 eV.", "Light of 589 nm lies above the direct gap, so the index there is the real part of a complex one, which we haven't tested and which can change fast with the wavelength. The mean index doesn't rise from 656 nm to 486, where it is 2.64 and 2.31, so it has no Abbe number.", "Sunlight (AM1.5G) offers 36.2 mA/cm² above the band gap of 1.29 eV, of which a film 500 nm thick on a mirror, with no reflection at its front, absorbs 24.4 by direct transitions. With only the radiative loss of a perfect absorber with that gap, a film's efficiency would be 22.0%. That is as uncertain as the absorption near the edge.", "The shift exceeds the gap that it corrects, so the strength of the absorption near the edge is uncertain. Where that absorption is strong, the index is uncertain too, even at long wavelengths. In a magnet one shift for all transitions is crude, and those within an ion's own shell, which colour many such crystals, are missing. Its magnetic order, with its orbitals, has less symmetry than the given structure, and so adds to any difference between polarisations. Domains, or warmth, would average that part out.", "The order of its spins splits polarisations that the given structure makes alike, so the spread of the onsets is unsure, and the birefringence may owe something to that order.", "The remaining notes are on the crystal's structure and ground state.", "The magnetic order is undecided, since the states that were compared may fill their orbitals differently.", "A distortion to a lower symmetry strains the crystal by up to 3.0% and shifts atoms by up to 0.07 Å, which is averaged out in the structure that is given.", "The crystal has moments on Pd, which has no U, and in our tests on such compounds the gap in r²SCAN+U+rVV10 was typically a third of HSE06's."]}, "run_times": {"this_property": ["HSE06 single point with band energies (12 atoms, 32 k-points, bands at 2 k-points, spin-polarised): 52 s on 16 vCPUs (Intel Xeon).", "r²SCAN+U+rVV10 single point with independent-particle optics (12 atoms, 140 k-points, 70-point k-mesh for the optics, 132 bands, k·p interpolation between the k-points, spin-polarised): 1.8 min on 16 vCPUs (Intel Xeon).", "r²SCAN+U+rVV10 single point with independent-particle optics (12 atoms, 140 k-points, 1 k-point for the optics, 34 empty bands, spin-polarised): 5.3 min on 16 vCPUs (Intel Xeon).", "Together these used 2.1 vCPU-hours."]}}